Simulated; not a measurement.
{"formula": "Li6V2O7", "space_group": "P-1", "property": "relaxed structure and formation energy", "method": {"name": "r²SCAN+U (U = 1 eV on V)", "program": "dft", "known_error": "On oxides and halides with a U in our tests, it missed measured formation enthalpies by 0.03 eV per atom and volumes by 1% on average. Its competing phases and elements may have used any of our builds. Put on one zero, their energies agreed within 0.13 meV per atom in nine of ten, but about one magnetic run in fifty ended in another state."}, "notes": ["A learned potential took the relaxation's first steps, and DFT finished it. No distortion of lower symmetry was looked for, except any that an order of spins or orbitals brings, so the crystal may be unstable against one.", "The hull is built from a list of measured and predicted phases of these elements, in the same method. Most of those were relaxed by a learned potential and then loosely by DFT, which in a few left the potential's cell as it was.", "The energies of the metals with a U, and of O₂, F₂ and Cl₂, each have a shift that is fitted to measured formation enthalpies.", "A label such as Li1 counts that element's sites, in the structure's order.", "The formation energy is relative to bcc Li, V's fitted energy and O₂'s fitted energy.", "Our list of phases has no other structure of this formula, so none was compared.", "Its gap is called direct or indirect in the zone of the magnetic cell, which is twice as large as the crystal's primitive cell and folds its bands.", "In our tests on six oxides and oxyhalides of Ti or V with one d electron, the gap in r²SCAN with a U was 0.1 to 0.7 eV too narrow in three, but about 0.8 too wide in the three whose measured gaps are only 0.1 to 0.2 eV.", "r²SCAN+U can choose the wrong magnetic order, or give one to a crystal that really has none.", "A U can give moments to a compound with one d electron that really has none, as it does the metal SrVO₃, and VO₂, whose ions really pair."], "caution": "Some of these results are doubtful; see the notes after them.", "structure": {"cell": {"a": 5.023, "b": 5.015, "c": 5.713, "alpha": 87.48, "beta": 71.16, "gamma": 78.93}, "sites": [["Li", "2i", 0.2503, 0.5761, 0.4334], ["Li", "2i", 0.2691, 0.1268, 0.159], ["Li", "2i", 0.2993, 0.1468, 0.6978], ["V", "2i", 0.2523, 0.6443, 0.9263], ["O", "1a", 0, 0, 0], ["O", "2i", 0.0008, 0.4952, 0.2292], ["O", "2i", 0.4699, 0.7575, 0.6444], ["O", "2i", 0.4775, 0.7241, 0.1254]], "relaxed_in": "r²SCAN+U (U = 1 eV on V)", "before_relaxation": {"source": "a calculated one from the Open Quantum Materials Database", "space_group": "P-1", "cell": {"a": 5.028, "b": 5.03, "c": 5.699, "alpha": 87.99, "beta": 71.72, "gamma": 79.23}, "sites": [["Li", "2i", 0.2546, 0.5797, 0.4371], ["Li", "2i", 0.2711, 0.1259, 0.1628], ["Li", "2i", 0.293, 0.1426, 0.6961], ["V", "2i", 0.2514, 0.6404, 0.9285], ["O", "1a", 0, 0, 0], ["O", "2i", 0.0034, 0.4982, 0.2326], ["O", "2i", 0.4696, 0.758, 0.6411], ["O", "2i", 0.48, 0.7267, 0.127]]}}, "values": {"formation_energy_eV_per_atom": -2.379, "energy_above_hull_meV_per_atom": 22, "band_gap_eV": 1.42, "gap_is_direct": false, "least_direct_gap_eV": 1.47, "density_g_per_cm3": 3.17, "volume_Å3_per_atom": 8.91, "magnetic_order": "antiferromagnetic", "kind_of_order_is_decided_in_this_method": true, "net_moment_μB_per_formula_unit": 0.0, "dimensions_of_bonding": 3, "is_polar": false, "nearest_neighbours_Å": {"V–O": 1.77, "Li–O": 1.93}, "neighbours": {"Li1 and Li2": "5 O at 1.93 to 2.20 Å [LiO₅ square pyramid]", "Li3": "5 O at 1.94 to 2.10 Å [LiO₅ square pyramid]", "V": "6 O at 1.77 to 2.04 Å [VO₆ octahedron, uneven bonds, angles 82 to 96°]", "O1": "2 V at 1.95 Å and 4 Li (2 at 2.06 and 2 at 2.10 Å)", "O2": "4 Li (1 at 1.99, 1 at 2.04 and 2 at 2.07 Å) and 2 V at 2.00 and 2.01 Å", "O3": "1 V at 1.77 Å and 5 Li at 1.93 to 2.20 Å", "O4": "4 Li at 1.93 to 2.07 Å and 2 V at 1.94 and 2.04 Å"}, "shortest_distances_of_other_pairs_Å": {"Li–Li": 2.58, "Li–V": 2.74, "V–V": 2.98}, "lowest_mixture_of_other_formulas": [{"formula": "Li3VO4", "space_group": "Pmn2_1", "share_of_atoms": 0.533, "formation_energy_eV_per_atom": -2.5, "structure_is_from": "the Materials Project"}, {"formula": "LiVO2", "space_group": "R-3m", "share_of_atoms": 0.267, "formation_energy_eV_per_atom": -2.481, "structure_is_from": "the Materials Project"}, {"formula": "Li2O", "space_group": "Fm-3m", "share_of_atoms": 0.2, "formation_energy_eV_per_atom": -2.031, "structure_is_from": "the Materials Project"}], "energy_above_that_mixture_meV_per_atom": 22}, "notes_on_the_results": {"notes": ["Through their 5 O, Li1 and Li3 each share edges with 5 Li and 3 V, and corners with 7 Li (Li–O–Li 98 to 180°) and 2 V. Through its 5 O, Li2 shares edges with 4 Li and 4 V, and corners with 8 Li (Li–O–Li 98 to 180°) and 1 V. Through its 6 O, V shares edges with 10 Li and 2 V, and corners with 5 Li and 1 V (V–O–V 180°).", "The relaxed crystal is itself among the listed phases, one from OQMD.", "Occupations of the d shells' natural orbitals, out of 1 for each spin, with U = 1 eV on V: V, majority 0.98, 0.37, 0.29, 0.24, 0.23 and minority 0.32, 0.28, 0.19 × 2, 0.13.", "The electrons with a U may settle in several states, and this is the lowest that a search found in this cell."]}, "run_times": {"relaxation_and_ground_state": ["The learned potential PET-OMat, first guess at the structure, which DFT may not use (15 atoms): 9 s on 4 vCPUs (Intel Xeon).", "r²SCAN+U single point, 3 runs (15 atoms): from 11 s (144 k-points, light settings) to 72 s (75 k-points, spin-polarised) on 4 vCPUs (Intel Xeon), summing to 2.0 min.", "r²SCAN+U single point, 24 runs (spin-polarised): from 6 s (15 atoms, 144 k-points, light settings) to 75 s (30 atoms, 168 k-points) on 16 vCPUs, summing to 6.7 min.", "r²SCAN+U search for the lowest filling of the orbitals, 2 runs (spin-polarised, light settings): 17 s (30 atoms, 12 k-points) and 1.9 min (15 atoms, 18 k-points) on 4 vCPUs (Intel Xeon).", "r²SCAN+U relaxation, 2 runs (spin-polarised): 14 s (30 atoms, 32 k-points, 6 steps) and 28 s (15 atoms, 144 k-points, 8 steps) on 16 vCPUs (Intel Xeon).", "r²SCAN+U single point with band energies, 3 runs (30 atoms, 168 k-points, spin-polarised): from 38 s (bands at 46 k-points) to 50 s (bands at 101 k-points) on 16 vCPUs (Intel Xeon), summing to 2.1 min.", "Together these used 2.8 vCPU-hours."]}}